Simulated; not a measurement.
{"formula": "ZrGe", "space_group": "Pnma", "property": "pair of antisites", "of": {"defect": "Ge and Zr on each other's sites", "charge": 0}, "method": {"name": "r²SCAN supercell, relaxed in a fixed cell", "program": "dft", "known_error": "It wasn't checked against measurement; in seven tests a larger cell changed it by up to 0.34 eV, and may change it by more where the two atoms aren't neighbours or leave their sites."}, "notes": ["Two nearby atoms of unlike elements, from among Ge and Zr, were exchanged in a supercell of 48 atoms that repeats every 9.7 Å, and all atoms were relaxed in the fixed cell."], "structure": {"cell": {"a": 7.102, "b": 3.916, "c": 5.408}, "sites": [["Zr", "4c", 0.1773, 0.25, 0.1314], ["Ge", "4c", 0.0476, 0.25, 0.6532]], "relaxed_in": "r²SCAN", "starting_structure": "a calculated one from the Materials Project"}, "values": {"energy_to_exchange_two_nearby_atoms_eV": 4.94}, "ground_state": {"method": "r²SCAN", "program": "dft", "energy_above_hull_meV_per_atom": 0, "magnetic_order": "none"}, "notes_on_the_results": {"notes": ["The cheapest pair is Ge–Zr (2.78 Å), whose exchange takes 4.94 eV.", "The mean distance to the atoms that were nearest to each site goes from 2.77 to 3.08 Å with Zr on Ge's site and from 2.84 to 2.90 Å with Ge on Zr's site. The distances that shorten by 0.4 Å or more, to under 3.6 Å, are 1 Ge–Zr from 3.49 to 2.77 Å, 1 Ge–Zr from 3.70 to 2.87 Å, 1 Ge–Zr from 3.92 to 2.94 Å, 1 Ge–Zr from 3.49 to 2.99 Å, 1 Ge–Zr from 3.92 to 3.30 Å and 1 Ge–Zr from 4.29 to 3.35 Å. Besides, 1 Ge and 1 Zr move by 1.0 to 1.1 Å.", "A learned potential (PET-OMat) gave DFT its first guesses, and found no other low minimum by pushing the atoms around this pair, leaving aside any in which it goes back. Also relaxed: Ge–Zr (2.77 Å), 0.19 eV higher; Ge–Zr (2.75 Å), 0.45 eV higher; Ge–Zr (2.97 Å), 1.01 eV higher. A further pair was relaxed only with that potential, which puts Ge–Zr (3.05 Å) higher, though it can misrank them."]}, "run_times": {"this_property": ["The learned potential PET-OMat, relaxations of a supercell with an antisite pair (48 atoms, 5 defect positions): 31 s on 16 vCPUs (Intel Xeon).", "r²SCAN relaxation in a fixed cell, 6 runs (48 atoms, 18 k-points): from 3.4 min (6 steps) to 13 min (8 steps) on 16 vCPUs, summing to 40 min.", "r²SCAN single point, 9 runs: from 44 s (8 atoms, 1,080 k-points) to 18 min (48 atoms, 180 k-points) on 16 vCPUs, summing to 45 min.", "r²SCAN single point (8 atoms, 108 k-points): 10 s on 4 vCPUs (AMD EPYC).", "Together these used 23 vCPU-hours.", "Its runs, timed or not, include those on the perfect crystal."]}}